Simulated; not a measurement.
{"formula": "C10H10CdCl2N2", "space_group": "P2_1/c", "property": "orbital make-up of the electronic states", "method": {"name": "r²SCAN+rVV10, with Löwdin's projections of the states", "program": "our DFT code", "known_error": "In our tests on 61 crystals, our DFT code and VASP agreed within 0.05 eV on a centre and 1 point on a share nine times in ten, but another choice of orbitals often changes a share by 10 to 60% of itself, and typically moves a centre by 0.1 eV, or by 0.3 for an early metal's d and 0.7 for a metal's p."}, "notes": ["Our DFT code projects the states on free atoms' orbitals, made orthogonal by Löwdin's method, and our own script averages over energy, so counts and shares are approximate.", "A shell's centre is the mean energy of the middle 80% of its filled states, over all its element's atoms, and its marks are the means around their 10% and 90% points. Its count includes its share of the bonds, so a formally empty shell has one too.", "What a shell has below the lowest energy that is counted, as in the 2s bands of N, O and F, is left out, so its count can be short.", "In our tests against measurement (in arXiv:1505.05245 and arXiv:2007.11150), r²SCAN put the d states of Zn and Cd 1.6 to 3.2 eV too high.", "Energies are from the valence-band top, and states are counted down to −12 eV, or −17 for Cd 4d. A shell may have gaps between its marks, so its centre is a mean and needn't be a level. Weight in a distant band can pull a mark far out, and the centre too.", "The shares of the highest filled and the lowest empty state are means over any states that are degenerate with them. Those within 0.3 eV can differ, since a flatter band nearby can outweigh that state.", "The rest of the states lies in shells that aren't named, such as most elements' outer s, or in no orbital, as between the atoms. Most metals' empty p shells aren't projected on, so their neighbours' counts and shares take in part of that weight.", "The remaining notes are on the crystal's structure and ground state.", "The gap in r²SCAN+rVV10 is typically 20 to 30% too narrow, by our tests."], "values": {"filled_shells": {"N 2p": {"electrons_per_atom": 3.6, "centre_eV": -3.96, "lower_mark_eV": -9.5, "upper_mark_eV": -0.7}, "H 1s": {"electrons_per_atom": 0.7, "centre_eV": -5.6, "lower_mark_eV": -9.8, "upper_mark_eV": -2.8}, "Cd 4d": {"electrons_per_atom": 10.0, "centre_eV": -6.2, "lower_mark_eV": -6.5, "upper_mark_eV": -5.2}, "C 2p": {"electrons_per_atom": 2.9, "centre_eV": -4.57, "lower_mark_eV": -9.5, "upper_mark_eV": -1.0}, "Cl 3p": {"electrons_per_atom": 5.7, "centre_eV": -1.09, "lower_mark_eV": -2.8, "upper_mark_eV": -0.3}}, "shares_within_0.3_eV_of_the_valence_band_top_percent": {"Cl 3p": 54, "N 2p": 22, "C 2p": 9, "Cd 4d": 7, "H 1s": 3, "the rest": 6}, "shares_within_0.3_eV_of_the_conduction_band_bottom_percent": {"C 2p": 67, "N 2p": 26, "H 1s": 1, "the rest": 6}, "shares_of_the_highest_filled_state_percent": {"Cl 3p": 66, "N 2p": 15, "Cd 4d": 7, "C 2p": 6, "H 1s": 2, "the rest": 4}, "shares_of_the_lowest_empty_state_percent": {"C 2p": 65, "N 2p": 27, "H 1s": 1, "the rest": 7}}, "structure": {"cell": {"a": 3.757, "b": 8.503, "c": 17.674, "beta": 96.08}, "sites": [["N", "4e", 0.0539, 0.202, 0.0908], ["H", "4e", 0.0881, 0.0901, 0.3923], ["H", "4e", 0.2004, 0.5344, 0.239], ["H", "4e", 0.1769, 0.6336, 0.9844], ["H", "4e", 0.285, 0.051, 0.1723], ["H", "4e", 0.3842, 0.2402, 0.7732], ["Cd", "2a", 0, 0, 0], ["C", "4e", 0.0002, 0.5275, 0.8756], ["C", "4e", 0.0491, 0.6507, 0.927], ["C", "4e", 0.1596, 0.059, 0.6973], ["C", "4e", 0.2064, 0.1723, 0.1612], ["C", "4e", 0.2632, 0.2119, 0.7164], ["Cl", "4e", 0.4623, 0.151, 0.9228]], "relaxed_in": "r²SCAN+rVV10", "starting_structure": "a measured one from the Crystallography Open Database"}, "ground_state": {"method": "r²SCAN+rVV10", "program": "our DFT code", "energy_above_hull_meV_per_atom": 186, "magnetic_order": "none"}, "run_times": {"this_property": ["Our DFT code, r²SCAN+rVV10 single point with density of states (50 atoms, 63 k-points, 420-point k-mesh for the density of states): 86 s on 16 vCPUs (AMD EPYC)."]}}